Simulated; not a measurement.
{"formula": "HfTiAu4", "space_group": "P4/mmm", "property": "optical response and colour of a metal", "method": {"name": "r²SCAN", "program": "dft", "known_error": "In our tests on 21 metals, its reflectance near 633 nm missed the measured one by 4 percentage points in the median, but by 19 to 28 in copper, TiN and AuAl₂, and in an earlier test by 38 in VN."}, "notes": ["The spectrum is that of independent particles, without local fields or spin–orbit coupling. The free electrons' damping isn't calculated, but taken as 0.1 eV. The transitions between bands are smeared by 0.1 eV, and their lifetimes, which would smooth peaks and dips, are left out.", "A reflectance is a flat surface's at normal incidence, and the colour is that of its mirror reflection in daylight. They and ε are means over polarisations. The film is free-standing and has that mean ε, and the sunlight is AM1.5G. The sphere is far smaller than the wavelength, and a value for a range is a mean over photon energy.", "r²SCAN puts the filled d bands of Au too high, so any transitions from them begin too low, in a true metal by some tenths of an eV. These are the figures of the magnetic order that is given, and can change much with that order. The plasma energy and colour can be far off if the moments are false.", "The lowest plasmon is taken as the first energy at which ε₁ rises through zero with an ε₂ under 2, or under 5 if that zero is sharp. The strongest peak of energy loss can lie far higher. Over 8 eV ε₁ often grazes zero, so the plasmon can be many eV wide, and another zero could have counted. Its energy hasn't been tested against measurement.", "The remaining notes are on the crystal's structure and ground state.", "r²SCAN can give a metal moments that are too large, or that the real one lacks, and can choose the wrong order."], "caution": "The crystal's structure or ground state is in some doubt; see the notes after the results.", "values": {"unscreened_plasma_energy_of_free_electrons_eV": 2.78, "least_unscreened_plasma_energy_over_polarisations_eV": 1.42, "polarisation_of_plasmon_and_onset": "across c", "lowest_plasmon_eV": 10.85, "interband_onset_eV": null, "reflectance_percent": {"450 nm": 47, "550 nm": 50, "633 nm": 49, "650 nm": 49}, "permittivity_at_633_nm": {"ε1": 8.7, "ε2": 21}, "interband_ε2": {"0.5 eV": 20, "0.75 eV": 30, "1 eV": 24, "1.25 eV": 19, "1.5 eV": 18, "2 eV": 20, "3 eV": 13, "5 eV": 16}, "colour_CIELAB": {"L*": 76, "a*": -2, "b*": 2, "C*": 3}, "sunlight_absorbed_by_an_opaque_piece_percent": 50, "daylight_through_a_10_nm_film_percent": 22, "width_of_hyperbolic_range_eV": 0.0, "absorption_of_a_small_sphere_in_water_um2_per_um3": {"400 to 700 nm": 12, "700 to 1350 nm": 4.7}, "mean_interband_ε2_from_800_to_2500_nm": 23}, "structure": {"cell": {"a": 3.506, "c": 8.623}, "sites": [["Hf", "1a", 0, 0, 0], ["Ti", "1d", 0.5, 0.5, 0.5], ["Au", "2g", 0, 0, 0.3377], ["Au", "2h", 0.5, 0.5, 0.1698]], "relaxed_in": "r²SCAN", "starting_structure": "a calculated one from the Alexandria database"}, "ground_state": {"method": "r²SCAN", "program": "dft", "energy_above_hull_meV_per_atom": 4, "magnetic_order": "ferromagnetic", "kind_of_order_is_decided_in_this_method": false}, "notes_on_the_results": {"notes": ["The free electrons' plasma energy is 2.78 eV (3.3 across c and 1.4 along c). The plasmon is given for light polarised across c, where the crystal conducts best. That polarisation's ε₁ first rises through zero at 0.53 eV, but with an ε₂ of 25 that is too damped to count as a plasmon. The lowest zero that is sharp, or has little loss, is the plasmon at 10.85 eV.", "Up to 8 eV, the mean ε₂ of the transitions between bands has local peaks of 30 at 0.8 eV, 22 at 1.8 eV and 16 at 4.9 eV. For light polarised across c, the ε₂ of the transitions between bands is already over 1 at 0.3 eV, the lowest energy that is looked at, so no onset is given. A clear window, in which it stays under 1 just above the plasmon, is looked for only where the plasmon lies under 5 eV.", "At 633 nm, by axis, ε is 9.3 + 16i across c and 7.7 + 30i along c. Depending on the polarisation, it reflects 45% across c and 57% along c, a contrast of 12 points.", "Between 0.5 and 5 eV, a small sphere of it in water absorbs with its most prominent peak at 3.14 eV, where its cross-section for each volume is 24 μm² per μm³ and ε is −0.40 + 8.3i for the polarisation that absorbs most. By 5 eV that cross-section has risen further, to 33. The sphere's plasmon needs ε₁ near −3.5 and a small ε₂.", "From 2.48 eV to 3.16 eV, ε₁ is negative for one polarisation and positive for another, and that is the widest of several such stretches. But to count as hyperbolic it has to be larger in size than ε₂ in both, and no such range is 0.05 eV wide. Within that stretch it comes nearest at 2.92 eV, where ε is 5.5 + 14i across c and −3.8 + 12i along c.", "The remaining notes are on the crystal's structure and ground state.", "The magnetic order is undecided, since the lowest states are too close to rank with confidence."]}, "run_times": {"this_property": ["r²SCAN single point with independent-particle optics (6 atoms, 784 k-points, 196-point k-mesh for the optics, 101 bands, k·p interpolation between the k-points, spin-polarised): 1.8 min on 4 vCPUs (AMD EPYC)."]}}